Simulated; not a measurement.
{"material": "P6/mmm SrAg₅(11-21) on I4/mcm Nb₅Si₃(101)", "family": "joints between two conductors", "design": {"substrate": "Nb5Si3", "film": "SrAg5", "fit": 1}, "method": "One abrupt interface between two stoichiometric slabs in vacuum, at 0 K, with the film strained to the substrate. Indices are on the axes of each space group's standard setting. Each crystal was relaxed beforehand in r²SCAN+rVV10 in VASP. The learned potential PET-MAD ranked its faces and endings, and with D3 chose the arrangement, and but for magnetic metals and some other magnets set the film's thinning and inner displacements and each slab's far face, which DFT holds as they are. r²SCAN+rVV10 in our DFT code (PAW, 480 eV, dipole correction) relaxed up to 6 Å on each side of the interface, and the same atoms of each slab alone, for up to three pairs of endings. The values are those of the pair with the highest work of separation less the cost of its two cuts, which is the potential's less what the bare slabs gain in DFT.", "check_against_measurements": {"summary": "The works were compared with published values for 30 pairs. The 6 pairs of solid elements, whose values rest on estimated surface energies, were 0.27 J/m² off (root mean square), but the 24 of a metal on a carbide, nitride or boride, mostly measured as liquid drops and then raised by 28% (the median by which the solid metals' calculated surface energies exceed their liquids' measured surface tensions), were 1.3 J/m² too high on average, and their differences hardly beat predicting none (1.15 against 1.26 J/m²). The work functions of 41 faces, nearly all of elements, were 0.31 eV off, and 0.11 eV too low on average. Works between other compounds, and the distance, are unchecked. About a fifth of the library was added after this comparison: most of its magnets, ordered alloys and semimetals, every crystal of over 24 atoms, and those with Pr, Nd or a noble gas.", "properties": {"work of separation": {"bar": "missed, with an error in a change of 1.18 J/m², against a bar of 0.45 and 1.44 for predicting no change", "least_change_taken_as_resolved": "1.45 J/m²"}, "contact potential": {"bar": "missed, with an error in a change of 0.41 eV, against a bar of 0.30 and 0.82 for predicting no change", "least_change_taken_as_resolved": "0.45 eV"}}}, "warnings": ["Nothing tests how far the two crystals would react in time, or whether this interface could be grown. Other faces, endings or oxygen contents can give very different values."], "substrate": {"formula": "Nb5Si3", "space_group": "I4/mcm", "lattice_lengths_A": [10.031, 10.031, 5.051], "face": "(101)", "cells_in_the_ending": 1, "outer_planes_before_relaxing": "Nb, NbSi at 0.5 Å, Nb₂Si at 0.8 Å, Si at 1.2 Å", "on_the_relaxed_bare_face": "each element's outermost atom lies at a depth of 0.0 Å for Nb and 0.4 Å for Si", "bare_work_function_eV": 3.99}, "film": {"formula": "SrAg5", "space_group": "P6/mmm", "lattice_lengths_A": [5.697, 5.697, 4.548], "face": "(11-21)", "cells_in_the_ending": 1, "outer_planes_before_relaxing": "SrAg₄, Ag at 1.2 Å, SrAg₄ at 2.4 Å", "on_the_relaxed_bare_face": "each element's outermost atom lies at a depth of 0.0 Å for Ag and 0.0 Å for Sr", "note": "The lattice lengths are the unstrained crystal's, and the bare levels the strained film's.", "bare_work_function_eV": 3.58}, "fit": "1 cell of SrAg₅(11-21) on 1 of Nb₅Si₃(101), with [1-213] along [1-1-1], in 56.3 Å² and 78 atoms; the film is strained by +4.6% and +1.7% in the plane and −2.8% along its normal", "values": {"work_of_separation_J_per_m2": 2.49, "shortest_distance_across_A": 2.53, "contact_potential_eV": -0.41}, "standard_errors": {"work_of_separation_J_per_m2": 0.06, "contact_potential_eV": 0.15, "shortest_distance_across_A": 0.08}, "definitions": {"work_of_separation_J_per_m2": "The energy to part the interface into two relaxed slabs, with the film still strained.", "shortest_distance_across_A": "The shortest distance between an atom of the substrate and one of the film.", "contact_potential_eV": "The film's work function less the substrate's, on the bare faces that join.", "standard_errors": "Rough allowances for tied endings, a field in a slab, charge in r²SCAN's bands or a semimetal's gap on the k-mesh. They aren't statistical, and leave out the method's own error."}, "search": ["the learned potential PET-MAD, with D3's dispersion, relaxed 96 placings of 6 pairs of endings, and has a work of separation of 2.68 J/m² for this one", "Nb₅Si₃ ends, before relaxing and in one cell of its face, in Nb, NbSi at 0.5 Å, Nb₂Si at 0.8 Å, Si at 1.2 Å", "SrAg₅ ends, before relaxing and in one cell of its face, in SrAg₄, Ag at 1.2 Å, SrAg₄ at 2.4 Å"], "other_endings": ["in the same DFT with Nb₅Si₃ ending in Nb, Nb at 0.7 Å, NbSi at 1.2 Å, Nb₂Si at 1.5 Å, which ranks 0.03 J/m² behind: contact potential −0.11 eV and work of separation 2.60 J/m², with a bare work function of 3.70 eV for Nb₅Si₃ and Ag–Nb nearest across (its joined cell's furthest atom, of Nb, moved 0.34 Å)", "in the same DFT with SrAg₅ ending in Ag, SrAg₄ at 1.2 Å, Ag at 2.4 Å, which ranks 0.15 J/m² behind: contact potential −0.29 eV and work of separation 2.35 J/m², with a bare work function of 3.70 eV for SrAg₅ and Ag–Si nearest across (its joined cell's furthest atom, of Si, moved 0.33 Å)", "another pair of endings ties with the first, in this ranking or in the potential's alone, so its values could have come first"], "bonding": "shortest distance across 2.53 Å (Ag–Si, the film's atom first); contacts within 1.17 times their covalent radii and 0.7 Å of both atoms' shortest: Ag–Si 3.6 per nm² at 2.53–2.88 Å, Ag–Nb 21.3 per nm² at 2.76–3.42 Å, Sr–Si 1.8 per nm² at 3.12 Å, Sr–Nb 1.8 per nm² at 3.54 Å", "structure": {"cell_A": [[7.529, 0.0, 0.0], [0.847, 7.481, 0.0], [0.0, 0.0, 38.4]], "symbols": "Nb Si Nb Nb Si Nb Si Nb Nb Si Nb Nb Si Nb Si Nb Nb Si Nb Nb Si Nb Si Nb Nb Si Nb Nb Si Nb Si Nb Nb Si Nb Nb Si Nb Si Nb Nb Si Nb Nb Si Nb Si Nb Ag Sr Ag Ag Ag Ag Ag Sr Ag Ag Ag Ag Ag Sr Ag Ag Ag Ag Ag Sr Ag Ag Ag Ag Ag Sr Ag Ag Ag Ag", "substrate_atoms": 48, "positions_from_the_learned_potential_A": [[7.04, 3.27, 7.14], [3.07, 0.47, 7.49], [6.01, 6.3, 7.69], [0.48, 0.61, 7.49], [4.61, 4.09, 7.51], [2.2, 2.93, 7.91], [0.91, 5.29, 7.98], [5.2, 1.66, 8.46], [3.3, 5.84, 9.01], [7.59, 2.21, 9.52], [6.2, 4.48, 9.74], [8.01, 7.15, 9.79], [3.83, 3.39, 9.89], [2.42, 1.12, 10.07], [5.37, 6.98, 10.28], [1.43, 4.2, 10.65], [5.36, 1.83, 11.37], [2.24, 6.51, 11.71], [4.33, 4.91, 11.99], [7.15, 6.39, 12.12], [2.97, 2.65, 12.12], [0.57, 1.53, 12.26], [6.73, 3.8, 12.5], [3.5, 0.18, 12.9], [1.59, 4.36, 13.59], [5.88, 0.74, 13.99], [4.52, 3.01, 14.23], [6.3, 5.63, 14.38], [2.11, 1.89, 14.35], [1.59, 7.11, 14.5], [3.68, 5.51, 14.76], [7.24, 2.72, 15.14], [3.66, 0.35, 15.81], [8.08, 5.02, 16.26], [2.64, 3.4, 16.43], [5.44, 4.86, 16.65], [1.25, 1.14, 16.59], [6.41, 0.04, 16.74], [5.02, 2.29, 17.02], [2.66, 6.16, 17.47], [7.42, 2.85, 18.08], [5.05, 6.81, 18.34], [2.83, 1.59, 18.62], [4.55, 4.04, 18.92], [0.47, 0.35, 18.96], [7.31, 5.67, 18.9], [1.97, 4.13, 19.1], [5.57, 1.25, 19.49], [4.19, 0.1, 31.26], [6.65, 2.3, 30.39], [4.55, 4.97, 30.43], [2.39, 7.4, 30.43], [7.2, 6.18, 30.43], [3.04, 2.42, 30.43], [1.91, 4.79, 29.35], [4.62, 7.2, 28.09], [1.5, 2.23, 28.13], [6.85, 4.66, 28.13], [4.17, 3.48, 28.12], [0.86, 7.18, 28.12], [6.43, 2.09, 26.95], [1.59, 4.49, 25.8], [6.88, 6.99, 25.8], [3.82, 1.99, 25.8], [1.16, 0.75, 25.8], [5.35, 4.5, 25.8], [4.29, 6.9, 24.64], [6.09, 1.83, 23.49], [3.87, 4.29, 23.48], [1.66, 6.74, 23.58], [6.52, 5.44, 23.44], [2.22, 1.82, 23.45], [1.36, 4.33, 22.15], [3.86, 6.65, 21.19], [0.83, 1.84, 20.98], [6.34, 3.92, 21.04], [3.61, 2.7, 21.22], [7.62, 6.87, 21.38]], "relaxed_positions_A": [[7.04, 3.27, 7.14], [3.07, 0.47, 7.49], [6.01, 6.3, 7.69], [0.48, 0.61, 7.49], [4.61, 4.09, 7.51], [2.2, 2.93, 7.91], [0.91, 5.29, 7.98], [5.2, 1.66, 8.46], [3.3, 5.84, 9.01], [7.59, 2.21, 9.52], [6.2, 4.48, 9.74], [8.01, 7.15, 9.79], [3.83, 3.39, 9.89], [2.42, 1.12, 10.07], [5.37, 6.98, 10.28], [1.43, 4.2, 10.65], [5.36, 1.83, 11.37], [2.24, 6.51, 11.71], [4.33, 4.91, 11.99], [7.15, 6.39, 12.12], [2.97, 2.65, 12.12], [0.57, 1.53, 12.26], [6.73, 3.8, 12.5], [3.5, 0.18, 12.9], [1.59, 4.36, 13.59], [5.88, 0.74, 13.99], [4.52, 3.01, 14.23], [6.3, 5.62, 14.39], [2.11, 1.89, 14.37], [1.6, 7.1, 14.52], [3.69, 5.5, 14.79], [7.25, 2.7, 15.16], [3.66, 0.34, 15.82], [8.08, 5.03, 16.25], [2.65, 3.4, 16.47], [5.45, 4.87, 16.7], [1.26, 1.13, 16.62], [6.42, 0.04, 16.79], [5.05, 2.3, 16.99], [2.66, 6.17, 17.51], [7.44, 2.85, 18.1], [5.06, 6.8, 18.38], [2.85, 1.58, 18.62], [4.56, 3.95, 18.98], [0.47, 0.36, 19.01], [7.35, 5.66, 18.94], [2.0, 4.11, 19.15], [5.58, 1.27, 19.53], [4.11, 0.1, 31.31], [6.58, 2.3, 30.43], [4.48, 4.97, 30.48], [2.31, 7.41, 30.47], [7.13, 6.19, 30.47], [2.97, 2.42, 30.48], [1.83, 4.79, 29.39], [4.54, 7.2, 28.14], [1.42, 2.23, 28.17], [6.78, 4.67, 28.17], [4.1, 3.48, 28.16], [0.79, 7.19, 28.16], [6.35, 2.09, 27.0], [1.51, 4.5, 25.84], [6.81, 7.0, 25.84], [3.74, 2.0, 25.84], [1.09, 0.76, 25.84], [5.27, 4.5, 25.84], [4.21, 6.9, 24.7], [6.05, 1.83, 23.54], [3.82, 4.31, 23.51], [1.61, 6.72, 23.64], [6.48, 5.48, 23.5], [2.18, 1.82, 23.49], [1.33, 4.35, 22.19], [3.75, 6.65, 21.21], [0.82, 1.91, 20.98], [6.3, 3.96, 21.13], [3.62, 2.67, 21.28], [7.61, 6.88, 21.42]], "largest_force_eV_per_A": 0.023}, "run_times": ["structure search with the learned potential PET-MAD and D3 (78 atoms): 239 s on 16 vCPUs (AMD EPYC).", "r²SCAN+rVV10 relaxation of a slab in our DFT code, 7 runs (30 to 78 atoms): 37 to 116 s each on 16 vCPUs (AMD EPYC, Intel Xeon).", "r²SCAN+rVV10 single point of a slab in our DFT code, 7 runs (30 to 78 atoms): 34 to 136 s each on 16 vCPUs (AMD EPYC)."]}